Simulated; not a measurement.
{"formula": "SrAg2SiSe2S2", "space_group": "C2", "property": "effective masses", "method": {"name": "r²SCAN without spin–orbit coupling or phonons, as the bare bands' conductivity masses, averaged over each edge's carriers at 300 K", "program": "The DFT code and BoltzTraP2 26.3.1", "known_error": "In our tests against HSE06 with spin–orbit coupling, r²SCAN's mean masses were 8% off for the electrons of 12 semiconductors and 13% off for the holes of nine, which were mostly too light."}, "notes": ["A carrier's mass is the harmonic mean over directions.", "The distance to the next band is the least at one k-point, among the states within 0.1 eV of the edge.", "Coordinates of k are in the reciprocal axes of the conventional cell.", "The remaining notes are on the crystal's structure and ground state.", "r²SCAN puts Cu's and Ag's filled d levels too high, so such a compound's gap is typically 0.6 to 1.1 eV too narrow, and can close."], "structure": {"cell": {"a": 10.327, "b": 7.018, "c": 6.907, "beta": 131.11}, "sites": [["Ag", "4c", 0.1957, 0, 0.2095], ["Sr", "2a", 0, 0.4991, 0], ["Si", "2b", 0, 0.0152, 0.5], ["Se", "4c", 0.1589, 0.8165, 0.8476], ["S", "4c", 0.1607, 0.188, 0.4808]], "relaxed_in": "r²SCAN", "starting_structure": "a calculated one from the Open Quantum Materials Database"}, "values": {"electron_mass_mₑ": 0.26, "electron_masses_by_direction_mₑ": {"at 5° from c": 0.18, "along b": 0.28, "at 5° from the normal to the bc plane": 0.43}, "electron_density_of_states_mass_mₑ": 0.27, "effective_density_of_conduction_states_at_300_K_per_cm3": 3.5e+18, "conduction_bottom_at": "Γ", "distance_to_the_next_conduction_band_eV": 1.45, "hole_mass_mₑ": 0.4, "hole_masses_by_direction_mₑ": {"at 2° from c": 0.31, "along b": 0.37, "at 2° from the normal to the bc plane": 0.71}, "hole_density_of_states_mass_mₑ": 0.42, "effective_density_of_valence_states_at_300_K_per_cm3": 6.8e+18, "valence_top_at": "zone-boundary point k = (1, 0, 0)", "distance_to_the_next_valence_band_eV": 1.65}, "ground_state": {"method": "r²SCAN", "program": "dft", "energy_above_hull_meV_per_atom": 22, "magnetic_order": "none"}, "run_times": {"this_property": ["r²SCAN single point with band energies, 2 runs (8 atoms, 5×5×5 k-mesh): 19 s (bands at 18 k-points) and 36 s (bands at 88 k-points) on 4 vCPUs (AMD EPYC).", "r²SCAN single point with band energies, 4 runs (8 atoms, 5×5×5 k-mesh): from 14 s to 15 s (both of those: bands at 320 k-points) on 16 vCPUs (AMD EPYC), summing to 59 s.", "BoltzTraP2, band interpolation and Boltzmann transport (8 atoms, 2 bands, 457 irreducible k-points): 44 s on 4 vCPUs (AMD EPYC).", "Together these used 22 vCPU-minutes."]}}